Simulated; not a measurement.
{"formula": "Ba4Mg(CN2)4F2", "space_group": "P2_1/c", "property": "lattice thermal conductivity", "of": {"temperature_K": 600}, "method": {"name": "the phonons' Boltzmann equation with three-phonon, four-phonon and isotope scattering, and wave-like tunnelling between branches, on forces from r²SCAN", "program": "The DFT code, phono3py 4.13 and FourPhonon 1.3, with our own scripts for the force constants", "known_error": "In our tests near 300 K, some in PBEsol, crystals that were too anharmonic for this method or had imaginary modes came out at 0.3 to 4 times the measured value."}, "notes": ["The crystal is taken as perfectly ordered, and any mixing of its elements on one kind of site, as in a solid solution, would usually lower the conductivity, and greatly if their masses differ widely.", "An element's sites are numbered in the order in which the structure lists them.", "Wavevectors q are in the reciprocal axes of the conventional cell.", "The remaining notes are on the crystal's structure and ground state.", "The gap in r²SCAN is typically 20 to 30% too narrow, by our tests."], "caution": "Some of these results are doubtful; see the notes after them.", "values": {"conductivity_W_per_m_K": null}, "structure": {"cell": {"a": 8.393, "b": 8.571, "c": 8.431, "beta": 109.19}, "sites": [["Ba", "4e", 0.2571, 0.1731, 0.7578], ["Ba", "4e", 0.2884, 0.6673, 0.9124], ["Mg", "2a", 0, 0, 0], ["C", "4e", 0.0068, 0.6439, 0.1446], ["C", "4e", 0.4242, 0.0552, 0.1597], ["N", "4e", 0.0014, 0.0427, 0.2555], ["N", "4e", 0.0136, 0.7481, 0.0473], ["N", "4e", 0.2821, 0.0024, 0.0897], ["N", "4e", 0.4362, 0.6122, 0.2674], ["F", "4e", 0.3707, 0.1298, 0.4981]], "relaxed_in": "r²SCAN", "starting_structure": "a calculated one from the Materials Project"}, "ground_state": {"method": "r²SCAN", "program": "dft", "energy_above_hull_meV_per_atom": 0, "magnetic_order": "none"}, "notes_on_the_results": {"notes": ["The conductivity isn't settled, since the calculation gives its phonons a mean width of 16.0% of their frequencies, counting none as over 100%, which is too wide for the method, whose limit is 8%. That width may be the method's error, since the crystal has stiff bonds, with phonons up to 2127 cm⁻¹, and where such bonds swing, as in a molecular ion, this method can overstate four-phonon scattering. Without four-phonon scattering, whose calculated rates are unsure once they are so high, the mean width would be 5.7%. The fitted force constants give no imaginary phonon.", "The solution itself came to 0.97 W/(m K), as a mean over directions. That and the figures below may be far off, and count as no values. In our tests, crystals that were too anharmonic mostly came out at 0.4 to 0.9 times their measured conductivities, but CuI at 4 times. The force constants were fitted to the forces in 70 randomly displaced supercells, with Born charges found by perturbation theory with r²SCAN.", "By direction, the solution came to 0.90 W/(m K) along a, 1.01 along b and 0.98 along c, and its principal values are 0.89, 1.01 and 1.03. The lowest lies 18° from a.", "The heat capacity is 2.37 MJ/(m³ K). In displacements as large as classical thermal motion's, the cubic forces are 24% of the harmonic ones. The strongest bonds set that figure, which says little of a loosely held atom. Over all the modes, most of which carry little heat, the phonons' widths are on average 16.0% of their frequencies, and would be 5.7% without four-phonon scattering. Four-phonon collisions make 40% of the scattering of those that carry the heat.", "Half of the heat is carried by phonons below 40 cm⁻¹, and nine tenths below 129, in a spectrum that reaches 2127 and whose widest gap runs from 1329 to 2026. Half is carried by free paths of over 6.5 nm, in modes that hold 0.42% of the heat capacity. Half is carried by phonons that are faster than 2.3 km/s, and half by those that live longer than 2.3 ps. These medians follow whichever modes still carry the heat, so more scattering can raise them.", "By frequency, in steps of 50 cm⁻¹ from zero, the shares of the heat are 64, 23, 4, 2, 2 and 2%, with 3% above 300. By branch, counted from the lowest at each wavevector, the first 6 carry 23, 30, 22, 2, 1 and 1%, and the other 108 together 21%.", "These are the 8 modes with the largest shares of the heat on this mesh of 125 wavevectors, each with its number of equivalent wavevectors, its frequency, speed and lifetime, and their joint share: branch 2 at q = (0, 1/5, 0), ×2, 23 cm⁻¹, 2.9 km/s, 9.2 ps, 4.5%; branch 3 at q = (0, 1/5, 0), ×2, 35 cm⁻¹, 4.2 km/s, 4.1 ps, 4.4%; branch 2 at q = (0, 0, 1/5), ×2, 25 cm⁻¹, 2.8 km/s, 8.1 ps, 3.9%; branch 3 at q = (0, 1/5, 1/5), ×4, 55 cm⁻¹, 3.8 km/s, 2.5 ps, 3.9%; branch 1 at q = (0, 0, 1/5), ×2, 23 cm⁻¹, 2.6 km/s, 7.5 ps, 3.3%; branch 3 at q = (1/5, 0, 0), ×2, 39 cm⁻¹, 4.3 km/s, 2.7 ps, 3.2%; branch 2 at q = (1/5, 1/5, 0), ×4, 31 cm⁻¹, 2.7 km/s, 4.1 ps, 3.1%; branch 2 at q = (0, 1/5, 1/5), ×4, 30 cm⁻¹, 2.5 km/s, 4.2 ps, 2.8%. The modes nearest Γ also stand for the longer waves that the mesh misses, so their shares, and those of the lowest frequencies, depend on the mesh. The four-phonon rates are sampled at random, so the lifetime and share of a mode that is scattered mostly that way can be far off.", "It would be 30% higher without four-phonon scattering, the same with one isotope of each element, and the same by relaxation times. Tunnelling between modes gives 65% of it, or 0.64 W/(m K), which is left out of the shares of the heat above. Our own correction for the longest sound waves, which phono3py's mesh samples poorly, gives 7% of the conductivity. In grains of 100 nm, whose walls scatter every phonon, it is 0.94 W/(m K), or 97% as much. Of the heat in those grains, tunnelling aside, half is carried below 42 cm⁻¹ and nine tenths below 145, and the lowest three branches carry 72%. With the bulk crystal's tunnelling, the conductivity within such a grain is 0.88 W/(m K) along a, 0.97 along b and 0.94 along c. Tunnelling isn't calculated again for the mean values without four-phonon scattering, with one isotope of each element and in grains, but is held at 0.64 W/(m K).", "By the fitted force constants, the lowest optical mode at Γ is 56 cm⁻¹, with 51% of its kinetic energy on Ba (32% on Ba2 and 19% on Ba1) and 44% on N (22% on N1 and 22% on N2); and the lowest mode of the waves that double the cell, at q = (1/2, 0, 0), is 45 cm⁻¹, moving the atoms mostly along c, with 86% of its kinetic energy on Ba (50% on Ba2 and 36% on Ba1).", "At 600 K its phonons are strongly damped. Heat then also shifts their frequencies, which is left out, and can change the value by a third or more. The widths and the four-phonon share may be too high, and the conductivity too low, since the crystal has stiff bonds, with phonons up to 2127 cm⁻¹, and where such bonds swing, as in a molecular ion, this method can overstate four-phonon scattering.", "A separate calculation of its harmonic spectrum, by frozen waves, found no imaginary mode at its own wavevectors."]}, "run_times": {"this_property": ["Drawing of randomly displaced supercells: 4 s on 4 vCPUs (AMD EPYC).", "r²SCAN single point, 72 runs: from 10 s (114 atoms, 2 k-points) to 52 s (190 atoms, 4 k-points) on 16 vCPUs, summing to 26 min.", "r²SCAN single point, 2 runs (114 atoms, 1 k-point): 25 to 29 s each on 4 vCPUs (AMD EPYC).", "r²SCAN DFPT permittivity and Born charges with their ground state (38 atoms, 3×3×3 k-mesh, further k-points of its own for the field's response): 38 s on 16 vCPUs (AMD EPYC).", "phono3py and FourPhonon, phonon Boltzmann transport with three-phonon scattering and randomly sampled four-phonon processes, after a fit of force constants to given forces (38 atoms, 125 three-phonon q-points): 23 min on 16 vCPUs (AMD EPYC).", "Together these used 13 vCPU-hours."]}}